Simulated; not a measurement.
{"formula": "CaY3Se4", "space_group": "Cmmm", "property": "Bader charges", "method": {"name": "r²SCAN, with Bader's analysis of the density", "program": "our DFT code", "known_error": "In our tests on over 100 crystals, our DFT code's and VASP's mean charges of an element differed by 0.01 e in the median, and by about 0.3 e at most, in perchlorates, where our DFT code's match a calculation with all the electrons."}, "notes": ["A Bader charge is not an oxidation state: in a salt it's usually smaller, and in an alloy it also counts how the atoms share the space.", "Our own script averages the atoms' charges, and gives any maximum of the density on a bond between two like atoms of a non-metal or metalloid to those atoms.", "Electrons between the atoms, as in an electride, count as an atom's unless the density has a maximum there."], "structure": {"cell": {"a": 8.212, "b": 11.574, "c": 4.082}, "sites": [["Ca", "2a", 0, 0, 0], ["Y", "2b", 0.5, 0, 0], ["Y", "4f", 0.25, 0.25, 0.5], ["Se", "4h", 0.2512, 0, 0.5], ["Se", "4i", 0, 0.2501, 0]], "relaxed_in": "r²SCAN", "starting_structure": "a calculated one from the Alexandria database"}, "values": {"mean_charges_e": {"Ca": 1.41, "Y": 1.71, "Se": -1.64}, "mean_basin_volumes_Å3": {"Ca": 13.4, "Y": 16.3, "Se": 32.9}}, "ground_state": {"method": "r²SCAN", "program": "our DFT code", "energy_above_hull_meV_per_atom": 14, "magnetic_order": "none"}, "run_times": {"this_property": ["Our DFT code, r²SCAN single point with Bader charges (8 atoms, 432 k-points): 23 s on 4 vCPUs (AMD EPYC)."]}}